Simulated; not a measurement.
{"formula": "V3Mn3Si2", "space_group": "R32", "property": "magnetocrystalline anisotropy and orbital moments", "method": {"name": "r²SCAN with spin–orbit coupling, in the projected form, by second variation, summed by tetrahedra, without the spins' canting", "program": "dft", "known_error": "On 20 ferromagnetic metals in our tests, given their measured structures and orders, it had the measured easy direction for 16 and the anisotropy constant within a factor of two for 10, but another order can reverse its sign. r²SCAN has no unique form for spins that can tilt. On 60 random magnets with small cells, in the DFT code but with smearing, older PAW data and coarser k-meshes, the spin–orbit part in its multicollinear form, which we trust less, differed from the projected form's by a median of 21%, and had the other sign for 6."}, "notes": ["The anisotropy is for 0 K, and includes the dipolar energy. We haven't tested the orbital moments against measurements.", "The remaining notes are on the crystal's structure and ground state.", "r²SCAN can give a metal moments that are too large, or that the real one lacks, and can choose the wrong order."], "values": {"anisotropy_constant_MJ_per_m3": -0.13, "anisotropy_energy_meV_per_magnetic_atom": -0.013, "easy_plane_at_right_angles_to": "c", "direction_is_clear_of_the_k_point_error": true, "field_that_turns_it_out_of_the_plane_T": 1.0, "spin_magnetisation_T": 0.32, "orbital_moments_μB": {"spins along c": {"V": -0.013, "Mn": 0.016}, "spins along a": {"V": -0.012, "Mn": 0.015}}}, "structure": {"cell": {"a": 6.486, "c": 7.91}, "sites": [["V", "9d", 0.7513, 0, 0], ["Mn", "9e", 0.2537, 0, 0.5], ["Si", "6c", 0, 0, 0.2544]], "relaxed_in": "r²SCAN", "starting_structure": "a calculated one, made by putting other elements into a structure from the Materials Project or the Crystallography Open Database and relaxing it with the learned potential PET-OMat"}, "ground_state": {"method": "r²SCAN", "program": "dft", "energy_above_hull_meV_per_atom": 33, "magnetic_order": "ferrimagnetic"}, "notes_on_the_results": {"notes": ["In the calculated order, spins are opposed in all of the Mn–V pairs at 2.29 Å and in all at 2.78 Å. The real crystal's pattern can be another.", "Spin–orbit coupling is added to the collinear state by second variation. In r²SCAN the spin moments within atomic spheres are V −0.77, Mn 1.89, Si −0.05 μB. The magnetic atoms are taken to be those of V and Mn.", "The spins lie in the plane at right angles to c. Along c they cost 0.0128 meV per magnetic atom more, so K = −0.128 MJ/m³, to within about 0.047 from the k-points and how they are summed.", "In meV per magnetic atom, the energy along a less that along c is made of −0.0185 from spin–orbit coupling in second variation with smearing, −0.0001 from removing the smearing and +0.0058 from the dipolar fields between the atoms (without a sample's shape). Half the change in each element's spin–orbit energy is V +0.0021, Mn −0.0207, Si +0.0001. That splits what two elements cause together equally between them, and would add up to the first part if second order were exact.", "Orbital moments are means over a site's atoms, projected on orthogonalised (Löwdin) atomic orbitals, in second variation, and positive where parallel to the atom's spin.", "As a magnet it has no easy axis, and so no magnetic hardness.", "The dipolar part is summed over the spin density of the run without spin–orbit coupling. It leaves out each atom's field on itself, taking an atom to be all the points that lie nearest to it. With touching spheres as the atoms, it would be +0.0052 meV per magnetic atom, in place of +0.0058.", "In its projected form, r²SCAN sees the spin density only along the direction that is being tested, so a tilt of the spins away from that direction has no exchange field. Symmetry lets the spins cant when they lie along some of these directions. The projected form leaves out the energy of that canting, which can exceed the whole anisotropy, and reverse its sign.", "The finest k-mesh has 4,000 points. The directions' energies are summed on it by tetrahedra, which have no smearing but converge more slowly with the k-mesh. The density, the spin and orbital moments and the elements' shares have a Gaussian smearing of 0.1 eV. The PAW data and the cutoff, of 528 eV, are the defaults of the DFT code."]}, "run_times": {"this_property": ["r²SCAN single point (8 atoms, 500 k-points, spin-polarised): 25 s on 4 vCPUs (Intel Xeon).", "NumPy and SciPy, dipolar sum over the spin density: 3 s on 4 vCPUs (Intel Xeon).", "r²SCAN single point with force-theorem magnetic anisotropy, continued from the converged state (8 atoms, 500 k-points, 4,000-point k-mesh for the non-self-consistent bands, spin-polarised): 3.3 min on 4 vCPUs (Intel Xeon).", "Together these used 15 vCPU-minutes."]}}